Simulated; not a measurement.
{"formula": "BaMg4Si3", "space_group": "P4/mmm", "property": "Bader charges", "method": {"name": "r²SCAN, with Bader's analysis of the density", "program": "our DFT code", "known_error": "In our tests on over 100 crystals, our DFT code's and VASP's mean charges of an element differed by 0.01 e in the median, and by about 0.3 e at most, in perchlorates, where our DFT code's match a calculation with all the electrons."}, "notes": ["Sites are numbered by element in the order of the structure's list, and are given only where an element's atoms differ by 0.05 e or more.", "A Bader charge is not an oxidation state: in a salt it's usually smaller, and in an alloy it also counts how the atoms share the space.", "Our own script averages the atoms' charges, and gives any maximum of the density on a bond between two like atoms of a non-metal or metalloid to those atoms.", "Electrons between the atoms, as in an electride, count as an atom's unless the density has a maximum there."], "values": {"mean_charges_e": {"Ba": 1.18, "Mg": 1.52, "Si": -2.42}, "charges_of_unlike_sites_e": {"Si1": -3.06, "Si2": -2.1}, "mean_basin_volumes_Å3": {"Ba": 26.9, "Mg": 7.4, "Si": 42.1}}, "structure": {"cell": {"a": 4.61, "c": 8.593}, "sites": [["Ba", "1a", 0, 0, 0], ["Mg", "4i", 0, 0.5, 0.3176], ["Si", "1b", 0, 0, 0.5], ["Si", "2h", 0.5, 0.5, 0.1427]], "relaxed_in": "r²SCAN", "starting_structure": "a measured one from the Crystallography Open Database"}, "ground_state": {"method": "r²SCAN", "program": "our DFT code", "energy_above_hull_meV_per_atom": 0, "magnetic_order": "none"}, "run_times": {"this_property": ["Our DFT code, r²SCAN single point with Bader charges (8 atoms, 486 k-points): 9 s on 4 vCPUs (AMD EPYC)."]}}